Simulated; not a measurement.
{"formula": "Sr2Ni3IrSn4", "space_group": "P-4m2", "property": "magnetic ground state among collinear orders", "method": {"name": "r²SCAN", "program": "dft", "known_error": "On metals of V to Ni other than oxides and halides in our tests, it told rightly whether a magnet has a net moment or is an antiferromagnet in 82 of 96, made strong magnets' net moments 14% too large on average, and gave moments to 13 of 22 that have no magnetic order. Its competing phases and elements may have used any of our builds. Put on one zero, their energies agreed within 0.13 meV per atom in nine of ten, but about one magnetic run in fifty ended in another state."}, "notes": ["The moments are spins alone, and a site's is that within a sphere whose radius is about 0.4 of its atom's shortest bond.", "A label such as Ni1 counts that element's sites, in the structure's order.", "The values with spin–orbit coupling rest on a further run, with no atom moved and the spins started along c. All the others leave it out.", "The polarisation is averaged over about 0.1 eV.", "Moments that are too large can reverse the polarisation's sign, as they do in iron.", "In our tests r²SCAN made most magnetic metals' net moments too large, a few by over half. A weak moment can be several times too large, and even a large one may not be real."], "caution": "Some of these results are doubtful; see the notes after them.", "structure": {"cell": {"a": 4.439, "c": 10.671}, "sites": [["Sr", "2g", 0, 0.5, 0.2477], ["Ni", "1a", 0, 0, 0], ["Ni", "2g", 0, 0.5, 0.6268], ["Ir", "1b", 0.5, 0.5, 0], ["Sn", "1c", 0.5, 0.5, 0.5], ["Sn", "1d", 0, 0, 0.5], ["Sn", "2g", 0, 0.5, 0.8691]], "relaxed_in": "r²SCAN", "starting_structure": "a calculated one from the Alexandria database"}, "values": {"magnetic_order": "ferromagnetic", "kind_of_order_is_decided_in_this_method": false, "net_moment_μB_per_formula_unit": 0.51, "magnetisation_T": 0.028, "site_moments_μB": {"Ni1": 0.4, "Ir": 0.14}, "spin_polarisation_at_fermi_level_percent": 3, "with_spin_orbit": {"sizes_of_spin_moments_μB": {"Ni": {"from": 0.0, "to": 0.39}}, "net_spin_moment_μB_per_formula_unit": 0.51}, "without_it_on_the_same_k_points": {"sizes_of_spin_moments_μB": {"Ni": {"from": 0.0, "to": 0.4}}, "net_spin_moment_μB_per_formula_unit": 0.53}, "list_of_orders": [{"order": "parallel spins", "energy_meV_per_magnetic_atom": 0}, {"order": "spins opposed in none of the Ni1–Ni1 pairs at 4.44 Å and all at 10.67 Å", "energy_meV_per_magnetic_atom": 0.2}, {"order": "spins opposed in all of the Ni1–Ni1 pairs at 4.44 Å and all at 10.67 Å", "energy_meV_per_magnetic_atom": 2.6}, {"order": "spins opposed in all of the Ni1–Ni1 pairs at 4.44 Å and none at 10.67 Å", "energy_meV_per_magnetic_atom": 2.8}]}, "ground_state": {"method": "r²SCAN", "program": "dft", "energy_above_hull_meV_per_atom": 31}, "notes_on_the_results": {"notes": ["By their coarse meshes of k-points, the list's energies can be several meV off.", "The magnetic order is undecided, since the lowest states are too close to rank with confidence. One of them has opposed spins and no net moment, and the values are for another. DFT often gives a metal weak moments that the real one lacks, so this one's may not be real.", "No state is clearly lower than this one, of those found from eight collinear starts. The list's distances and energies, per magnetic atom, are from rougher runs with fewer k-points, on the structure relaxed from parallel spins. With the full k-points, and relaxed only where that promised a gain, the best other state lies 0.2 meV per magnetic atom lower. That is so slight that parallel spins are shown by convention. The list leaves out the state without moments, which lies at +12.7. The atoms that count as magnetic here are 1/3 of the Ni."]}}